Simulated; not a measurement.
{"formula": "Ta4GeSi", "space_group": "P4/mcc", "property": "orbital make-up of the electronic states", "method": {"name": "r²SCAN, with Löwdin's projections of the states", "program": "our DFT code", "known_error": "In our tests on 61 crystals, our DFT code and VASP agreed within 0.05 eV on a centre and 1 point on a share nine times in ten, but another choice of orbitals often changes a share by 10 to 60% of itself, and typically moves a centre by 0.1 eV, or by 0.3 for an early metal's d and 0.7 for a metal's p."}, "notes": ["Our DFT code projects the states on free atoms' orbitals, made orthogonal by Löwdin's method, and our own script averages over energy, so counts and shares are approximate.", "A shell's centre is the mean energy of the middle 80% of its filled states, over all its element's atoms, and its marks are the means around their 10% and 90% points. Its count includes its share of the bonds, so a formally empty shell has one too.", "Energies are from the Fermi level, and states are counted down to −17 eV. A shell may have gaps between its marks, so its centre is a mean and needn't be a level. Weight in a distant band can pull a mark far out, and the centre too.", "Densities of states are of both spins, and are converged to about 5%, except beside narrow peaks and in dips. Those at the Fermi level are averaged over about 0.1 eV, so beside a steep edge they take in its tail.", "The rest of the states lies in shells that aren't named, such as most elements' outer s, or in no orbital, as between the atoms. Most metals' empty p shells aren't projected on, so their neighbours' counts and shares take in part of that weight.", "These states are calculated without spin–orbit coupling, which would split Ta 5d."], "structure": {"cell": {"a": 6.193, "c": 5.121}, "sites": [["Ta", "8m", 0.1685, 0.3439, 0], ["Ge", "2a", 0, 0, 0.25], ["Si", "2c", 0.5, 0.5, 0.25]], "relaxed_in": "r²SCAN", "starting_structure": "a calculated one from the Alexandria database"}, "values": {"filled_shells": {"Ta 5d": {"electrons_per_atom": 4.1, "centre_eV": -2.61, "lower_mark_eV": -6.0, "upper_mark_eV": -0.7}, "Ge 4s": {"electrons_per_atom": 1.2, "centre_eV": -10.3, "lower_mark_eV": -12.6, "upper_mark_eV": -4.9}, "Ge 4p": {"electrons_per_atom": 3.0, "centre_eV": -4.61, "lower_mark_eV": -8.5, "upper_mark_eV": -2.3}, "Si 3p": {"electrons_per_atom": 2.9, "centre_eV": -4.64, "lower_mark_eV": -8.2, "upper_mark_eV": -2.3}}, "states_at_the_fermi_level_per_eV_per_atom": 0.55, "mean_states_per_eV_per_atom_in_ranges_from_the_fermi_level": {"−1.5 to 0 eV": 0.45, "−0.3 to 0 eV": 0.48, "0 to 0.3 eV": 0.63, "0 to 1.5 eV": 0.58}, "shares_at_the_fermi_level_percent": {"Ta 5d": 85, "Ge 4p": 2, "Si 3p": 2, "the rest": 11}, "states_at_the_fermi_level_per_eV_per_atom_of_its_element": {"Ta 5d": 0.7, "Ge 4s": 0.007, "Ge 4p": 0.078, "Si 3p": 0.05}}, "ground_state": {"method": "r²SCAN", "program": "our DFT code", "energy_above_hull_meV_per_atom": 36, "magnetic_order": "none"}, "notes_on_the_results": {"notes": ["Within 1.5 eV of the Fermi level the density of states, per eV and atom and averaged over about 0.1 eV, is highest (0.69) at +0.70 eV. Within 1.5 eV of the Fermi level it is lowest (0.28) at −1.20 eV.", "The remaining notes are on the crystal's structure and ground state.", "Spin–orbit coupling takes the ground state's density of states at the Fermi level from 0.55 to 0.41 per eV per atom."]}, "run_times": {"this_property": ["Our DFT code, r²SCAN single point with density of states (12 atoms, 252 k-points, 1,573-point k-mesh for the density of states): 17 s on 16 vCPUs (AMD EPYC)."]}}